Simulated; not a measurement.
{"formula": "SrPdO3", "space_group": "R-3c", "property": "orbital make-up of the electronic states", "method": {"name": "r²SCAN, with Löwdin's projections of the states", "program": "our DFT code", "known_error": "In our tests on 61 crystals, our DFT code and VASP agreed within 0.05 eV on a centre and 1 point on a share nine times in ten, but another choice of orbitals often changes a share by 10 to 60% of itself, and typically moves a centre by 0.1 eV, or by 0.3 for an early metal's d and 0.7 for a metal's p."}, "notes": ["Our DFT code projects the states on free atoms' orbitals, made orthogonal by Löwdin's method, and our own script averages over energy, so counts and shares are approximate.", "A shell's centre is the mean energy of the middle 80% of its filled states, over all its element's atoms, and its marks are the means around their 10% and 90% points. Its count includes its share of the bonds, so a formally empty shell has one too.", "What a shell has below the lowest energy that is counted, as in the 2s bands of N, O and F, is left out, so its count can be short.", "Energies are from the valence-band top, and states are counted down to −12 eV. A shell may have gaps between its marks, so its centre is a mean and needn't be a level. Weight in a distant band can pull a mark far out, and the centre too.", "The shares of the highest filled and the lowest empty state are means over any states that are degenerate with them. Those within 0.3 eV can differ, since a flatter band nearby can outweigh that state.", "The rest of the states lies in shells that aren't named, such as most elements' outer s, or in no orbital, as between the atoms. Most metals' empty p shells aren't projected on, so their neighbours' counts and shares take in part of that weight.", "The empty d shell of Sr is projected on for the shares, and not for the counts.", "The d shell of Sr is wide enough to take in part of the neighbours' states, so its weight in the filled states can be too high."], "caution": "The crystal's structure or ground state is in some doubt; see the notes after the results.", "structure": {"cell": {"a": 5.69, "c": 13.19}, "sites": [["Sr", "6a", 0, 0, 0.25], ["Pd", "6b", 0, 0, 0], ["O", "18e", 0.4249, 0, 0.25]], "relaxed_in": "r²SCAN", "starting_structure": "a calculated one from the Open Quantum Materials Database"}, "values": {"filled_shells": {"Pd 4d": {"electrons_per_atom": 7.9, "centre_eV": -3.84, "lower_mark_eV": -6.1, "upper_mark_eV": -0.6}, "O 2p": {"electrons_per_atom": 5.0, "centre_eV": -2.46, "lower_mark_eV": -5.6, "upper_mark_eV": -0.5}}, "shares_within_0.3_eV_of_the_valence_band_top_percent": {"O 2p": 63, "Pd 4d": 32, "Sr 4d": 2, "the rest": 3}, "shares_within_0.3_eV_of_the_conduction_band_bottom_percent": {"O 2p": 47, "Pd 4d": 43, "Sr 4d": 3, "the rest": 7}, "shares_of_the_highest_filled_state_percent": {"O 2p": 71, "Pd 4d": 27, "the rest": 2}, "shares_of_the_lowest_empty_state_percent": {"O 2p": 46, "Pd 4d": 43, "Sr 4d": 4, "the rest": 6}}, "ground_state": {"method": "r²SCAN", "program": "our DFT code", "energy_above_hull_meV_per_atom": 55, "magnetic_order": "none"}, "notes_on_the_results": {"notes": ["The remaining notes are on the crystal's structure and ground state.", "Another structure of this formula, one from OQMD in space group C222_1, lies 46 meV per atom below the crystal.", "In r²SCAN, a gap as narrow as this crystal's is often half the real one, or less."]}, "run_times": {"this_property": ["Our DFT code, r²SCAN single point with density of states, 2 runs (10 atoms, 7×7×7 k-mesh, 12×12×12 k-mesh for the density of states): 15 to 19 s each on 16 vCPUs (Intel Xeon).", "Of these, the runs added for the analysis of the shells (methods run: r²SCAN) used 5.1 vCPU-minutes.", "Of these, the runs added for the analysis of the band edges (methods run: r²SCAN) used 4.0 vCPU-minutes.", "A calculation may also rest on runs that weren't added for it."]}}